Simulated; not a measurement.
{"formula": "Sc3Cu6Ga5", "space_group": "Immm", "property": "plasma frequency and Fermi velocity", "method": {"name": "r²SCAN", "program": "The DFT code and BoltzTraP2 26.3.1", "known_error": "In our tests on 28 metals, its plasma frequencies missed the measured ones by 13% in the median and were mostly too high, most of all in the magnets Fe and FeSn, at 1.7 and 2.6 times the measured."}, "notes": ["BoltzTraP2 interpolated the bands from 1151 irreducible k-points. The sums over the Fermi surface are at 300 K, without spin–orbit coupling. The plasma frequency is Drude's, unscreened. All electrons are taken to have one mean free path λ, which isn't calculated. Correlations that make electrons heavier are left out."], "structure": {"cell": {"a": 4.153, "b": 8.609, "c": 11.832}, "sites": [["Sc", "2a", 0, 0, 0], ["Sc", "4i", 0, 0, 0.2961], ["Cu", "4h", 0, 0.1738, 0.5], ["Cu", "8l", 0, 0.2781, 0.1287], ["Ga", "2d", 0.5, 0, 0.5], ["Ga", "8l", 0, 0.3547, 0.3381]], "relaxed_in": "r²SCAN", "starting_structure": "a calculated one from the Alexandria database"}, "values": {"plasma_frequency_eV": 4.22, "rms_fermi_velocity_1e5_m_per_s": 4.69, "resistivity_times_mean_free_path_1e-16_ohm_m2": 14.0, "lowest_plasma_frequency_eV": 3.23, "highest_plasma_frequency_eV": 4.67, "resistivity_times_mean_free_path_along_best_axis_1e-16_ohm_m2": 11.5, "resistivity_times_mean_free_path_along_worst_axis_1e-16_ohm_m2": 22.2}, "ground_state": {"method": "r²SCAN", "program": "dft", "energy_above_hull_meV_per_atom": 3, "magnetic_order": "none"}, "notes_on_the_results": {"notes": ["The plasma frequency is 4.67 eV along b, 4.59 along a and 3.23 along c, with a root mean square of 4.22. On their own k-mesh, these sums have 0.47 states per eV and atom at the Fermi level.", "The resistivity times λ is 11.5 × 10⁻¹⁶ Ω m² along b, 12.1 along a and 22.2 along c, with a harmonic mean of 14.0."]}, "run_times": {"this_property": ["r²SCAN single point with band energies, 8 runs (14 atoms, 288 k-points): from 13 s (bands at 76 k-points) to 38 s (bands at 575 k-points) on 16 vCPUs (AMD EPYC), summing to 3.8 min.", "BoltzTraP2, band interpolation and Boltzmann transport, 4 runs (14 atoms, 8 bands): from 3 s (76 irreducible k-points) to 9 s (1,151 irreducible k-points) on 4 vCPUs (AMD EPYC), summing to 21 s.", "Together these used 62 vCPU-minutes."]}}